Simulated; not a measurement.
{"step": "H in the N vacancy → the vacancy + H on a nearby anion, in a cell of charge +2", "site": "a vacancy of N", "place": "3.9 Å into the GaN from interface 1, the Ga face, (0001), of GaN under Si₃N₄", "stack": "Si₃N₄ on the polar faces of GaN", "series": ["the reactions of one N vacancy (at N104, a vacancy of N) in a stack of Si₃N₄ on the polar faces of GaN, by the reagent", "the step H in the N vacancy → the vacancy + H on a nearby anion, in a cell of charge +2, at the N vacancy of GaN in a stack of Si₃N₄ on the polar faces of GaN, by its depth at interface 1, the Ga face, (0001), of GaN under Si₃N₄", "H in the N vacancy → the vacancy + H on a nearby anion, in a cell of charge +2, at the vacancy that N104 leaves in a stack of Si₃N₄ on the polar faces of Al₀.₂₅Ga₀.₇₅N, and in stacks of the same bonding, by the channel's share of Al"], "model": "The clean cell has 292 atoms and is 11.5 × 11.5 Å in the plane. It repeats 12 Å of GaN and 11 Å of amorphous Si₃N₄, with no vacuum. In the plane the GaN has r²SCAN's lattice constant (a = 3.184 Å). The film is one small network of about 3.0 g/cm³, which stands in for the glass. 10% of its atoms are H, which its band edges and permittivity leave out. Interface 1 has 13 Ga–N bonds to the film. Interface 2 has seven N–Si bonds to the film, with three threefold N atoms left unbonded to it. Both faces' bonding was chosen by counting electrons, to fill every bond and to offset the crystal's polarisation. In r²SCAN the highest filled level, which lies mostly on N in the film, is 0.4 eV over the channel's valence edge. The cell has one twofold N atom, five fourfold N atoms and one fivefold Si atom. The cell is one of 48 networks that were annealed by switching bonds under a model of springs, with 21 H atoms on chosen sorts of site. The learned potential PET-MAD relaxed the lowest, and r²SCAN chose among eight for a low energy, a clean gap, a small field in the channel and a usual density. The cell was aged until 47 anneals and pushes with PET-MAD proposed nothing that r²SCAN put 0.01 eV lower. r²SCAN then relaxed its atoms and its period. A real interface has many local structures, and this is only one.", "method": "Plane-wave PAW DFT in our DFT code, with waves that fade out about a cutoff of 510 eV and end at 561, the one k-point (¼, ¼, ¼) and 0.01 eV of Gaussian smearing. A model of springs sketched routes for this step, with its possible partners and the sides from which they meet. A learned potential followed those, and proposed 4 routes. The meta-GGA r²SCAN took a single point at each one's top, and relaxed the ends of each, with all atoms free in a fixed lattice. It ran a climbing-image nudged elastic band of five inner images on 3 of them, and the one with about the lowest top is given, with a preference for the named bonds and for low ends. The screened hybrid HSE06 then relaxed that route's ends and band again. The values in the double range-separated hybrid HISS are single points on HSE06's structures. A charge's periodic images are removed by this study's own solution of Komsa and Pasquarello's model for layered dielectrics. A band edge is the bulk's in the same functional, lined up by the potential in its layer. Every functional's start, top and end were solved with a search for lower electronic states. This is one step at one site of one model, and another mechanism can be lower. The energies have no vibrations, tunnelling or temperature.", "known_errors": "Against 10 measured activation energies of H₂'s reaction with dangling bonds and of the H's loss, with zero-point terms, HSE06 was 0.35 eV off on average (16% of their size). That missed our marks, but beat predicting no change between like cases. The others' mean misses were: HISS 0.36 eV (17%), r²SCAN 0.39 eV (18%). At the Si and Ge of a channel, its barriers counted from H₂ in the gas were on average 0.33 eV too low (21%), and its energies to free an H atom 0.48 eV too high (18%). Some of the measured barriers count from H₂ dissolved in the oxide, which could move that first error by 0.1 eV (6%) either way. Those are all in Si, SiGe, SiC or SiO₂, and no other material's, passivant's or step's energy was checked. In 162 cases drawn at random, a wider search from another seed found a top over 0.1 eV lower in r²SCAN for 11, by up to 1.05 eV (65% of its barrier). In 124 cases, VASP's r²SCAN barrier on the same structures differed by 0.01 eV on average (0.9%).", "notes": ["In HSE06 and r²SCAN the top still has the start's bonds unstretched. They change between other images, where a top of their own wasn't climbed, and could be higher.", "In r²SCAN another route's end, with the products placed otherwise, lies 0.21 eV under this one's, so the barrier from there is that much higher."], "conventions": "The reaction energy is the end's less the start's. Each is this route's own local minimum, with the reactants or the products side by side, and their lowest form can lie well under it. Atoms keep their numbers in the clean stack, but for added ones and the site's own H, which follow those, and z runs across the layers. Each near atom is given in one periodic image, so a bond may cross the cell's edge. An IAO charge is an atom's charge in our DFT code's intrinsic atomic orbitals. This thin cell's gap is wider than the bulk's, so it can hold a carrier on atoms that it would leave in a thick layer.", "bonds_in_HSE06": {"broken": ["Ga90–N105"], "formed": ["N105–H293"]}, "barrier_eV": {"HSE06": 2.27, "HISS": 2.56, "r²SCAN": 2.21}, "reverse_barrier_eV": {"HSE06": 1.11, "HISS": 1.26, "r²SCAN": 1.0}, "reaction_energy_eV": {"HSE06": 1.16, "HISS": 1.3, "r²SCAN": 1.21}, "agreement_of_the_functionals": {"spread_of_the_barrier": "0.35 eV, or 15% of HSE06's barrier", "all_give_the_reaction_energy_one_sign": true}, "paths": {"HSE06": {"distance_along_it_angstrom": [0.0, 0.64, 1.26, 1.91, 2.5, 3.06, 3.74], "uncorrected_energy_eV": [0.0, 0.17, 0.89, 2.26, 1.37, 1.31, 1.19], "lengths_angstrom": {"Ga90–N105": [1.98, 1.98, 1.98, 2.02, 2.1, 2.48, 2.86], "N105–H293": [3.36, 2.84, 2.26, 1.49, 1.04, 1.03, 1.01], "Ga120–H293": [2.67, 2.21, 1.93, 1.86, 2.07, 2.15, 2.22]}}, "r²SCAN": {"distance_along_it_angstrom": [0.0, 0.6, 1.25, 1.93, 2.51, 3.11, 3.77], "uncorrected_energy_eV": [0.0, 0.14, 0.85, 2.21, 1.42, 1.35, 1.24], "lengths_angstrom": {"Ga90–N105": [1.98, 1.98, 1.98, 2.02, 2.1, 2.51, 2.85], "N105–H293": [3.38, 2.9, 2.28, 1.49, 1.04, 1.03, 1.01], "Ga120–H293": [2.69, 2.25, 1.91, 1.85, 2.07, 2.15, 2.23]}}}, "hydrogen's_vibrations_in_r²SCAN": {"moving_atoms_with_all_others_held": ["H293"], "harmonic_modes_per_cm": {"start": [726, 759, 774], "top": ["1360i", 832, 1199], "end": [627, 918, 3365]}, "zero_point_energy_to_add_eV": {"barrier": {"H": -0.014, "D": -0.01}, "reverse_barrier": {"H": -0.179, "D": -0.126}, "reaction_energy": {"H": 0.164, "D": 0.116}}}, "rates": {"about": "Estimates as (kT/h) exp(−barrier/kT), with any zero-point term above, and with no entropy or tunnelling. They are for atoms that already lie as at that end, so the supply of a reactant isn't in them. A barrier under 0.15 eV has none, nor has a path with no top between its ends, or an end that is held or that lies over a dip. The isotope ratio is from the harmonic partition functions of the modes above. An error of 0.1 eV is a factor of 18 at 125 °C, and of 6 at 400 °C.", "forward at 125 °C": {"log10_per_second": {"HSE06": -15.6, "HISS": -19.3, "r²SCAN": -14.9}, "spread_in_decades": 4.4, "rate_over_that_with_D_for_every_moving_H": 1.3}, "forward at 400 °C": {"log10_per_second": {"HSE06": -3.7, "HISS": -5.9, "r²SCAN": -3.3}, "spread_in_decades": 2.6, "rate_over_that_with_D_for_every_moving_H": 1.4}, "reverse at 125 °C": {"log10_per_second": {"HSE06": 1.1, "HISS": -0.8, "r²SCAN": 2.5}, "spread_in_decades": 3.3, "rate_over_that_with_D_for_every_moving_H": 4.9}, "reverse at 400 °C": {"log10_per_second": {"HSE06": 6.2, "HISS": 5.1, "r²SCAN": 7.0}, "spread_in_decades": 1.9, "rate_over_that_with_D_for_every_moving_H": 2.7}}, "electrons_in_HSE06": {"gap of GaN, eV": 3.21, "start": {"iao_charges": {"H293": -0.17, "Ga108": 0.81, "Ga118": 0.82, "Ga89": 0.84, "Ga120": 0.88, "N105": -0.84}, "localised orbitals over the valence edge of GaN": [{"eV": 3.1, "spin": "both", "filling": 0.0, "largest_shares": {"Ga120": 0.2, "H293": 0.13, "N135": 0.07, "N97": 0.05}}]}, "top": {"iao_charges": {"H293": 0.16, "Ga108": 0.8, "Ga118": 0.66, "Ga89": 0.7, "Ga120": 0.81, "N105": -0.82}, "localised orbitals over the valence edge of GaN": [{"eV": 2.46, "spin": "both", "filling": 0.0, "largest_shares": {"Ga108": 0.2, "H293": 0.16, "N105": 0.11, "Ga89": 0.06}}]}, "end": {"iao_charges": {"H293": 0.25, "Ga108": 0.67, "Ga118": 0.67, "Ga89": 0.66, "Ga120": 0.83, "N105": -0.79}, "localised orbitals over the valence edge of GaN": [{"eV": 2.87, "spin": "both", "filling": 0.0, "largest_shares": {"Ga120": 0.27, "Ga89": 0.1, "N135": 0.07, "N97": 0.05}}]}}, "ends_in_HSE06": {"start": [{"atom": "H293", "bonds_angstrom": {}}, {"atom": "Ga108", "bonds_angstrom": {"N123": 1.882, "N96": 1.886, "N103": 1.899}, "bond_angles_degrees": [111.1, 113.5, 115.7]}, {"atom": "Ga118", "bonds_angstrom": {"N133": 1.875, "N101": 1.89, "N102": 1.891}, "bond_angles_degrees": [110.9, 114.5, 116.1]}, {"atom": "Ga89", "bonds_angstrom": {"N75": 1.886, "N73": 1.886, "N63": 1.886}, "bond_angles_degrees": [115.0, 115.7, 115.8]}, {"atom": "Ga120", "bonds_angstrom": {"N97": 1.878, "N105": 1.885, "N135": 1.911}, "bond_angles_degrees": [114.2, 120.3, 120.7]}, {"atom": "N105", "bonds_angstrom": {"Ga120": 1.885, "Ga119": 1.951, "Ga90": 1.98, "Ga114": 1.989}, "bond_angles_degrees": [96.9, 107.8, 108.6, 108.8, 114.6, 119.0]}], "end": [{"atom": "H293", "bonds_angstrom": {"N105": 1.011}}, {"atom": "Ga108", "bonds_angstrom": {"N123": 1.915, "N96": 1.925, "N103": 1.941}, "bond_angles_degrees": [107.0, 109.3, 110.7]}, {"atom": "Ga118", "bonds_angstrom": {"N133": 1.909, "N101": 1.935, "N102": 1.94}, "bond_angles_degrees": [106.7, 110.0, 110.2]}, {"atom": "Ga89", "bonds_angstrom": {"N73": 1.931, "N63": 1.933, "N75": 1.956}, "bond_angles_degrees": [108.1, 108.1, 109.9]}, {"atom": "Ga120", "bonds_angstrom": {"N97": 1.884, "N135": 1.89, "N105": 1.916}, "bond_angles_degrees": [110.5, 112.0, 125.3]}, {"atom": "N105", "bonds_angstrom": {"H293": 1.011, "Ga120": 1.916, "Ga119": 1.964, "Ga114": 1.991}, "bond_angles_degrees": [93.4, 105.3, 109.5, 112.2, 115.4, 120.1]}]}, "near_atoms_in_HSE06_angstrom": {"start": {"H293": [0.65, -1.61, 0.08], "N105": [-0.19, 1.64, 0.2], "Ga120": [1.23, 0.79, 1.11], "Ga118": [-1.23, -1.96, 0.76], "Ga89": [0.68, -1.42, -2.02], "Ga119": [-1.97, 1.15, 0.83], "Ga90": [-0.2, 1.65, -1.78], "N75": [1.12, 0.37, -2.42], "N97": [2.88, 0.89, 0.22], "N73": [-1.09, -1.93, -2.43], "N135": [1.15, 0.53, 3.0], "N74": [-1.95, 1.16, -2.42], "N133": [-1.04, -1.86, 2.62], "Ga82": [2.88, 0.89, -1.77], "Ga114": [0.22, 3.49, 0.82], "N134": [-1.97, 1.15, 2.79], "Ga108": [2.12, -2.78, 0.78], "Ga149": [0.69, -1.34, 3.36], "N101": [-1.53, -3.71, 0.1], "Ga150": [-0.32, 1.79, 3.57], "N63": [2.01, -2.7, -2.42], "N69": [0.24, 3.42, -2.42], "N123": [2.0, -2.6, 2.64], "N129": [0.21, 3.46, 2.75], "Ga106": [3.38, 2.7, 0.9], "N103": [1.58, -4.48, 0.14], "Ga142": [3.05, 0.87, 3.69]}, "top, those over 0.1 Å from the start": {"H293": [0.0, 0.0, 0.0], "N105": [-0.19, 1.47, 0.17], "Ga120": [1.31, 0.67, 1.15], "Ga118": [-1.1, -1.88, 0.7], "Ga89": [0.65, -1.38, -1.87]}, "end, those over 0.1 Å from the start": {"H293": [0.07, 1.29, -0.5], "N105": [-0.15, 1.59, 0.44], "Ga120": [1.3, 0.6, 1.21], "Ga118": [-1.04, -1.92, 0.71], "Ga89": [0.67, -1.44, -1.75], "Ga90": [-0.22, 1.69, -2.42], "Ga108": [2.0, -2.66, 0.73]}}, "other_routes_in_r²SCAN": ["Its top lies 0.00 eV over the given one's.", "Its top lies 0.09 eV over the given one's."], "run_times": ["r²SCAN relaxation in our DFT code (292 atoms): 60 s on 16 vCPUs (AMD EPYC).", "r²SCAN single point with a search for lower states in our DFT code, 4 runs (292 atoms): 124 to 543 s each on 16 vCPUs (AMD EPYC, Intel Xeon).", "sketches of the reaction's routes from a model of springs: 5 s on 2 vCPUs (AMD EPYC).", "searches for saddles and their ends with a learned potential, and not DFT (292 atoms): 84 s on one shared H100.", "r²SCAN single point in our DFT code, 4 runs (292 atoms): 104 to 109 s each on 16 vCPUs (AMD EPYC 9755, Intel Xeon 6975P-C).", "r²SCAN relaxation of a reaction's end in our DFT code, 8 runs (292 atoms): 82 to 266 s each on 16 vCPUs (AMD EPYC, AMD EPYC 9755, Intel Xeon, Intel Xeon 6975P-C).", "r²SCAN elastic band in our DFT code, 3 runs (292 atoms): 771 to 901 s each on 16 vCPUs (AMD EPYC, Intel Xeon).", "HSE06 relaxation in our DFT code (292 atoms): 520 s on 16 vCPUs (AMD EPYC).", "HSE06 single point with a search for lower states in our DFT code (292 atoms): 599 s on 32 vCPUs (AMD EPYC).", "HSE06 relaxation of a reaction's end in our DFT code, 2 runs (292 atoms): 314 to 362 s each on 16 vCPUs (AMD EPYC).", "HSE06 elastic band in our DFT code (292 atoms): 4,326 s on 32 vCPUs (AMD EPYC 9755).", "HSE06 single point with a search for lower states in our DFT code, 3 runs (292 atoms): 38 to 44 s each on one H100.", "HISS single point with a search for lower states in our DFT code, 3 runs (292 atoms): 53 to 58 s each on one H100.", "HISS single point with a search for lower states in our DFT code (292 atoms): 620 s on 32 vCPUs (AMD EPYC).", "r²SCAN displacements of hydrogen in our DFT code, 3 runs (292 atoms): 239 to 459 s each on 16 vCPUs (AMD EPYC, Intel Xeon)."]}